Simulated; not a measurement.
{"property": "capture of carriers at a defect's level", "host": "β-Si₃N₄", "formula": "Si3N4", "space_group": "P6_3/m", "defect": "P on a site of Si next to an interstitial H", "symbol": "P_Si–H_i", "level": "(+1/0)", "series": ["Capture at the levels of P_Si–H_i in β-Si₃N₄", "Capture at the (+1/0) level of P_Si in β-Si₃N₄, alone and with a neighbouring defect", "Capture at the (+1/0) level of H_i in β-Si₃N₄, alone and with a neighbouring defect"], "method": "Every value is calculated by DFT, and not measured, in our plane-wave PAW DFT code. Each is under its method's name: the screened hybrid HSE06; DD-r²SCAN, which is r²SCAN with a share of 1/ε∞ = 0.248 of unscreened exact exchange; the middle-range hybrid HISS; or plain r²SCAN, whose gap is too narrow. The cell has 168 sites, on r²SCAN's lattice, with one mean-value k-point and smooth cutoffs centred on 480 eV (HSE06 and HISS) and 510 eV (DD-r²SCAN and r²SCAN). Each charge's start came from a search of many sites, shapes and spins in r²SCAN and HSE06, on an earlier build. HSE06 relaxed those starts. To find two states that a downhill path joins, one charge's structure is then given the other charge and relaxed. Each method relaxed both states at those spins, and followed each along the line through the minima, with closed shells kept unpolarised. Lower electronic states were searched for at both minima's structures, and not at the other points. The points take a looser SCF tolerance than the default, which moved a test's energy by under 0.2 meV. Where the carrier leaves its orbital on the defect, the difference of the two curves is extended as a straight line. Levels have Kumagai and Oba's correction (Phys. Rev. B 89, 195205), and count from that method's own band edges. The ions beyond the cell are added, as a second vibration that a point charge displaces, to the relaxation energies, Huang–Rhys factors, light, barriers and cross-sections. Cross-sections follow Alkauskas, Yan and Van de Walle (Phys. Rev. B 90, 075202), on each method's anharmonic curves. All take HSE06's electron–phonon coupling with the bands within 26 meV of the edge, uncorrected for the cell's charge, and a point charge's Sommerfeld factor at HSE06's harmonic mean mass. That analysis is by our own code. There is no spin–orbit coupling, dispersion term, vibrational entropy or narrowing of the gap by vibrations.", "lab_check": {"result": "This kind missed most of the marks that were set before it was compared with measurements. Only its levels passed. The figures are HSE06's, mostly for Si, Ge and GaN, and no gate oxide or silicon nitride was checked.", "levels": "Passed in HSE06 and DD-r²SCAN, and missed in the other two. 55 of 57 were found, and missed by 0.13 eV on average (10% of the gap), and by up to 0.67. DD-r²SCAN's missed by 0.13, HISS's by 0.18 and r²SCAN's by 0.28. Differences within a host missed by 0.14 eV, which is 90% of their mean size, though those over 0.2 eV had the right sign in 93% of pairs. The only three in oxides (Ga₂O₃ and ZnO) were all about 0.4 eV too shallow (34 to 71% of their depth). HSE06's gaps of GaN and AlN are 8% too narrow, and the other hybrids' 5 to 16% too wide. Oxides' gaps may be further off.", "relaxation_energies": "Missed. 20 were too large by 0.17 eV on average (53% of the measured mean), as an offset and not a factor, and the other hybrids' were larger still. In GaN about 0.07 eV of that comes from how the measured ones are defined. Changes within a host were good to 28%, and those over 0.1 eV had the right sign in 96% of pairs. Ten phonon energies were 37% too low, largely as they leave out the ions beyond the cell.", "light": "Missed. All 16 energies were too low, by 0.45 eV on average (17%; DD-r²SCAN's missed by 12% and HISS's by 11%) and by up to 1.3 in ZnO, though changes over 0.2 eV within a host all had the right sign. Ten widths in GaN were within 11% on average, but their order was unreliable.", "cross_sections": "Missed badly. 30 of 44 got a value. The 16 that release under three times their relaxation energy were off by a median factor of 10, and by up to 10⁵. The other 14 were off by a median factor of about 6,000, and by up to 10¹⁰ or more, nearly all too low, as were all 7 at attractive centres.", "barriers": "Missed. The cross-sections' own had a value for only 11, which missed by 0.02 eV on average, or as much as their size. Of the 16 classical barriers on the curves, 8 were under 0.1 eV, and the rest were 0.12 to 2.3 eV. So a high barrier or a small cross-section here doesn't show that the real capture is slow."}, "known_error": "A random sample, of 69 levels of 25 defects, was repeated in HSE06 in a cell about twice as large, at one k-point. In gaps over 2 eV the levels moved by 0.3% of the gap on average, the relaxation energies by 1.5% of their mean and the barriers by 5% of theirs. In narrower gaps those were 1.3%, 7% and 27%, the last mostly in a few cases. Cross-sections typically moved under twofold, but at worst by over 10⁵ (in Ge). By the later, fuller set of those repeats, about one in nine distances between the minima, and one in seven Huang–Rhys factors, moved by 10% or more. Searching 26 crossings in all coordinates changed their barriers by about 20% of their mean, and lowered 5 by over 0.1 eV. In a small cell, VASP's HSE06 repeated 172 sums of the two relaxation energies to 0.3% of their mean in the wider gaps, and to 0.5% in the narrower. In one more it ended in another electronic state, and was 55% higher. A barrier that rests on an extended curve is rough. Searching 61 defects again, with three times the random moves, found a lower state at 7 of their 183 stable charges (4%).", "definitions": "Q is the mass-weighted distance along the straight line from the higher charge's minimum (x = 0) to the lower's (x = 1). A charge's relaxation energy is its energy at the other's structure above its own minimum. Its phonon energy is from the cell's curvature along Q about that minimum, and its Huang–Rhys factor counts the phonons in its relaxation. A barrier on the curves is the least classical energy at which the two states meet, with the carrier at its band's edge. Tunnelling or a crossing off the line can make a real activation energy far lower, and a repulsive centre's field adds to it. Marcus's is (released − λ)²/4λ, for the mean relaxation energy λ, where the two are within twofold. A capture is inverted if it releases more than the final charge's relaxation energy. Light's energies are vertical ones, between the level and that band's edge. They're given where they lie in the gap and both charges keep the carrier on the defect, and don't show that it glows. A width is at half height, for a Gaussian. It takes one vibration along the line for all those in the cell, and so is narrower than they would give wherever soft and stiff ones both take part. A cross-section is for direct capture by many phonons alone, into one final structure, and is the coefficient over √(3kT/m), with the density-of-states mass. It leaves out capture through excited or hydrogen-like states, other vibrations, Auger capture and light, so a real one can be far larger. The carrier is taken to be in its band, though many oxides trap holes by themselves. A host's atom between the sites, with an empty site beside it, has sometimes just swung aside by about 1 Å, with its bonds whole. A small v is a vacancy.", "notes_with_values_in_HSE06_unless_they_name_another_method": ["Some of these results are doubtful; see the notes after them."], "band_gap_eV": {"HSE06": 5.77, "DD-r²SCAN": 6.95, "HISS": 6.62, "r²SCAN": 4.99}, "level_above_valence_band_eV": {"HSE06": 1.25, "DD-r²SCAN": 1.89, "HISS": 1.81, "r²SCAN": 0.69}, "distance_between_the_minima_u½Å": {"HSE06": 1.87, "DD-r²SCAN": 1.93, "HISS": 1.93, "r²SCAN": 1.85}, "longest_move_of_an_atom_Å": {"HSE06": 0.51, "DD-r²SCAN": 0.56, "HISS": 0.56, "r²SCAN": 0.51}, "part_of_each_relaxation_energy_from_ions_beyond_the_cell_eV": 0.21, "states": [{"charge": 1, "net_spin_μB": 1, "structure_in_HSE06": "One P lies between the sites, with 3 N at 1.65 to 1.67 Å. One H lies between the sites, with 1 N at 1.00 Å. A 4-fold site of Si is empty, 1.20 Å from the P and 1.16 Å from the H. Those two atoms are 2.31 Å apart.", "relaxation_is_a_rough_one_from_an_extended_curve_in": "r²SCAN", "relaxation_energy_eV": {"HSE06": 1.11, "DD-r²SCAN": 1.2, "HISS": 1.25, "r²SCAN": 1.02}, "phonon_energy_meV": {"HSE06": 55, "DD-r²SCAN": 58, "HISS": 59, "r²SCAN": 54}, "Huang_Rhys_factor": {"HSE06": 18.0, "DD-r²SCAN": 19.0, "HISS": 19.0, "r²SCAN": 17.0}}, {"charge": 0, "net_spin_μB": 0, "structure_in_HSE06": "One P lies between the sites, with 3 N at 1.73 to 1.78 Å. One H lies between the sites, with 1 N at 1.00 Å. A 4-fold site of Si is empty, 1.48 Å from the P and 0.91 Å from the H. Those two atoms are 2.39 Å apart.", "relaxation_energy_eV": {"HSE06": 1.38, "DD-r²SCAN": 1.49, "HISS": 1.52, "r²SCAN": 1.33}, "phonon_energy_meV": {"HSE06": 61, "DD-r²SCAN": 64, "HISS": 65, "r²SCAN": 61}, "Huang_Rhys_factor": {"HSE06": 21.0, "DD-r²SCAN": 21.0, "HISS": 22.0, "r²SCAN": 20.0}}], "electron_capture": {"reaction": "P_Si–H_i(+1) + e⁻ → P_Si–H_i(0)", "centre": "attractive", "energy_released_eV": {"HSE06": 4.52, "DD-r²SCAN": 5.06, "HISS": 4.82, "r²SCAN": 4.3}, "barrier_on_the_curves_eV": {"HSE06": "over 2.5", "DD-r²SCAN": "over 2.5", "HISS": "over 2.5", "r²SCAN": "over 2.5"}, "Marcus's_barrier_eV": {"HSE06": 2.15, "DD-r²SCAN": "over 2.5", "HISS": 2.13, "r²SCAN": 2.07}, "emitted_light_eV": {"HSE06": 3.14, "DD-r²SCAN": 3.57, "HISS": 3.3, "r²SCAN": 2.96}, "its_width_at_0_K_eV": {"HSE06": 0.68, "DD-r²SCAN": 0.69, "HISS": 0.69, "r²SCAN": 0.67}, "absorbed_light_that_frees_the_carrier_eV": {"HSE06": 5.63, "DD-r²SCAN": 6.26, "HISS": 6.06}, "doubts_on_the_cross_section": "In HSE06 the capture releases over three times its relaxation energy, where one vibration gives far too little, and other routes usually take over. An attractive centre often captures much faster through its hydrogen-like states.", "direct_multiphonon_cross_section_at_300_K_cm²": {"HSE06": "under 1e-24", "DD-r²SCAN": "under 1e-24", "HISS": "under 1e-24", "r²SCAN": "under 1e-24"}, "in_HSE06": {"coupling_eV_per_u½Å": 0.085, "coupling_taken_at": "P_Si–H_i(0)", "Sommerfeld_factor_at_300_K": 14.0}}, "hole_capture": {"reaction": "P_Si–H_i(0) + h⁺ → P_Si–H_i(+1)", "centre": "neutral", "energy_released_eV": {"HSE06": 1.25, "DD-r²SCAN": 1.89, "HISS": 1.81, "r²SCAN": 0.69}, "barrier_rests_on_an_extended_curve_in": "HSE06 and r²SCAN", "barrier_on_the_curves_eV": {"HSE06": 0.01, "r²SCAN": 0.04}, "Marcus's_barrier_eV": {"HSE06": 0.0, "DD-r²SCAN": 0.06, "HISS": 0.03, "r²SCAN": 0.05}, "emitted_light_eV": {"HSE06": 0.14, "DD-r²SCAN": 0.69, "HISS": 0.56}, "absorbed_light_that_frees_the_carrier_eV": {"HSE06": 2.63, "DD-r²SCAN": 3.38, "HISS": 3.33, "r²SCAN": 2.02}, "direct_multiphonon_cross_section_at_300_K_cm²": {"HSE06": 1.5e-15, "DD-r²SCAN": 9e-17, "HISS": 2.5e-16, "r²SCAN": 6.3e-16}, "its_range_among_the_hybrids_in_decades": 1.2, "in_HSE06": {"coupling_eV_per_u½Å": 0.015, "coupling_taken_at": "P_Si–H_i(+1)", "Sommerfeld_factor_at_300_K": 1.0, "coefficient_at_300_K_cm³_per_s": 1.7e-08, "cross_section_cm²": {"150 K": 2.1e-15, "450 K": 1.2e-15}, "its_activation_energy_near_300_K_eV": -0.01}}, "agreement_between_methods": {"the_level_lies": {"in the gap's lower half": "HSE06, DD-r²SCAN, HISS and r²SCAN"}, "the_lower_barrier_on_the_curves_is": {"the hole's": "HSE06, DD-r²SCAN, HISS and r²SCAN"}, "the_electron's_capture_is": {"inverted": "HSE06, DD-r²SCAN, HISS and r²SCAN"}, "the_hole's_capture_is": {"inverted": "HSE06, DD-r²SCAN and HISS", "not inverted": "r²SCAN"}, "range_of_λ_among_the_hybrids_as_percent_of_its_mean": 10}, "atoms_in_HSE06": {"orbital_that_takes_the_carrier": "By Löwdin's projections at x = 0.4 and one k-point, which can make like atoms differ, it has 52% on P1 (mostly p), 12% on N2 (mostly p), 9% on N3 (mostly p), 9% on N4 (mostly p) and 6% on N5 (mostly p), and 1% on the half of the atoms that is furthest from the defect.", "bonds_and_near_distances_that_change_most_Å_from_+1_to_0": ["N3–P1 1.662 → 1.777", "N4–P1 1.674 → 1.777", "N2–P1 1.648 → 1.727", "N4–Si2 1.800 → 1.758", "Si3–N4 1.794 → 1.754", "Si4–N3 1.792 → 1.759"], "columns": "atom | place at x = 0, in Å from the defect's middle | move to x = 1, in Å | moments at x = 0 and 1, in μB | Bader charges likewise", "nearest_atoms": ["P1 | 1.01 0.55 -0.17 | 0.20 0.20 0.01 | 0.47 0.00 | 2.68 2.03", "H1 | -0.97 -0.51 0.33 | 0.12 0.06 -0.49 | 0.00 0.00 | 0.38 0.42", "N1 | -1.79 -0.81 -0.15 | 0.00 0.00 -0.01 | 0.00 0.00 | -1.99 -2.02", "N2 | -0.16 1.71 -0.16 | -0.06 0.00 0.00 | 0.13 0.00 | -2.26 -2.30", "N3 | 0.94 -0.35 -1.56 | 0.01 0.02 0.01 | 0.09 0.00 | -2.26 -2.26", "N4 | 0.92 -0.35 1.24 | 0.03 0.02 -0.01 | 0.09 0.00 | -2.26 -2.26", "Si1 | -1.88 -2.50 -0.16 | 0.00 0.01 0.00 | 0.00 0.00 | 3.20 3.20", "N5 | 3.23 -0.72 -0.16 | 0.05 -0.08 0.00 | 0.06 0.00 | -2.35 -2.37", "Si2 | -0.03 -0.01 2.72 | 0.02 0.00 -0.06 | 0.01 0.00 | 3.18 3.18", "Si3 | 2.47 -1.25 1.31 | -0.03 0.01 -0.01 | 0.01 0.00 | 3.18 3.18", "Si4 | -0.04 -0.01 -3.03 | 0.03 0.00 0.04 | 0.01 0.00 | 3.19 3.18"]}, "curves_in_HSE06": {"columns": "x | Q in u½Å | the cell's energy in eV above its own minimum, of P_Si–H_i(+1) | of P_Si–H_i(0). Brackets mark a point that the curve leaves out, as one charge's electrons are changing their state there or before it, and a dash one that wasn't obtained.", "points": ["-1.30 | -2.43 | 2.532 | 6.259", "-0.94 | -1.76 | 1.383 | 4.556", "-0.63 | -1.19 | 0.615 | 3.191", "-0.36 | -0.67 | 0.183 | 2.162", "0.00 | 0.00 | 0.000 | 1.178", "0.20 | 0.37 | 0.046 | 0.775", "0.40 | 0.75 | 0.169 | 0.458", "0.60 | 1.12 | 0.351 | 0.218", "0.80 | 1.50 | 0.592 | 0.059", "1.00 | 1.87 | 0.903 | 0.000", "1.31 | 2.46 | (1.548) | 0.173", "1.58 | 2.95 | – | 0.615", "1.86 | 3.48 | – | 1.395", "2.17 | 4.06 | – | 2.574"]}, "host_crystal": {"primitive_cell_Å": ["0.0000 0.0000 -2.9061", "3.8027 -6.5865 0.0000", "-7.6055 0.0000 0.0000"], "supercell_matrix": [[0, 2, 1], [0, 1, -1], [-4, -1, 0]], "nearest_image_Å": 13.2, "means_over_directions_in_r²SCAN": {"optical_permittivity": 4.02, "static_permittivity": 7.75, "mean_longitudinal_optical_phonon_meV": 130}, "masses_of_one_band_and_valley_in_HSE06": {"electron": {"density_of_states": 0.71, "harmonic_mean": 0.47}, "hole": {"density_of_states": 1.0, "harmonic_mean": 0.96}}}, "notes_on_the_results": {"notes_with_values_in_HSE06_unless_they_name_another_method": ["In P_Si–H_i(+1), P has left its site.", "P_Si–H_i(+1) is never the lowest charge (a negative U), by at least 1.04 eV: +2 and 0 are equal at 2.30 eV from the valence band's edge.", "In P_Si–H_i(0), P has left its site."]}, "run_times": ["HSE06 relaxation and search for lower electronic states in our DFT code, 3 runs (169 atoms): 15 to 20 s each on one H200.", "HSE06 in our DFT code: both charges' relaxations, the points of both curves, and the searches for lower electronic states (169 atoms): 110 s on one H200.", "HSE06 relaxation of the perfect supercell, and band edges in the primitive cell, in our DFT code (168 atoms): 27 s on one H200.", "HSE06 electron–phonon couplings with the band edges in our DFT code (169 atoms): 80 s on one H200.", "DD-r²SCAN in our DFT code: both charges' relaxations, the points of both curves, and the searches for lower electronic states (169 atoms): 144 s on one H200.", "DD-r²SCAN relaxation of the perfect supercell, and band edges in the primitive cell, in our DFT code (168 atoms): 17 s on one H200.", "HISS in our DFT code: both charges' relaxations, the points of both curves, and the searches for lower electronic states (169 atoms): 214 s on one H200.", "HISS relaxation of the perfect supercell, and band edges in the primitive cell, in our DFT code (168 atoms): 37 s on one H200.", "r²SCAN in our DFT code: both charges' relaxations, the points of both curves, and the searches for lower electronic states (169 atoms): 445 s on 32 vCPUs (Intel Xeon).", "r²SCAN relaxation of the perfect supercell, and band edges in the primitive cell, in our DFT code (168 atoms): 12 s on 32 vCPUs (AMD EPYC)."]}